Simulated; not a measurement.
{"formula": "C4H14Cl2N2", "space_group": "P2_1/c", "property": "band gap", "method": {"name": "HSE06, without phonons or spin–orbit coupling, but for the values that name the coupling", "program": "dft", "known_error": "In our tests on crystals of molecules or rare-gas atoms, HSE06's gap was 2 to 4.6 eV narrower than our G₀W₀'s and 3.8 narrower than one measured band gap, though 0.3 above one edge of absorption."}, "notes": ["Coordinates of k are in the reciprocal axes of the conventional cell."], "values": {"band_gap_eV": 6.82, "gap_type": "indirect", "valence_top_at": "zone-boundary point k = (0.5, 0, 0)", "conduction_bottom_at": "Γ", "least_direct_gap_eV": 7.03, "least_direct_gap_at": "Γ", "band_gap_with_spin_orbit_eV": 6.81}, "structure": {"cell": {"a": 4.473, "b": 8.287, "c": 10.645, "beta": 92.77}, "sites": [["C", "4e", 0.0796, 0.2063, 0.076], ["C", "4e", 0.1009, 0.562, 0.4709], ["H", "4e", -0.0077, 0.5691, 0.8437], ["H", "4e", 0.1954, 0.2366, 0.4996], ["H", "4e", 0.2162, 0.5081, 0.3927], ["H", "4e", 0.2277, 0.7157, 0.7961], ["H", "4e", 0.2429, 0.1723, 0.151], ["H", "4e", 0.2729, 0.6301, 0.9398], ["H", "4e", 0.2724, 0.6025, 0.5407], ["N", "4e", 0.1185, 0.669, 0.8715], ["Cl", "4e", 0.3757, 0.6033, 0.1564]], "relaxed_in": "r²SCAN+rVV10", "starting_structure": "a measured one from the Crystallography Open Database"}, "ground_state": {"method": "r²SCAN+rVV10", "program": "dft", "energy_above_hull_meV_per_atom": 64, "band_gap_eV": 5.87, "magnetic_order": "none"}, "notes_on_the_results": {"notes": ["The gap with spin–orbit coupling is HSE06's, less the 0.01 eV that the coupling takes from the gap in r²SCAN on this structure."]}, "run_times": {"this_property": ["HSE06 single point with band energies (44 atoms, 20 k-points, bands at 7 k-points): 22 s on 16 vCPUs (AMD EPYC).", "r²SCAN single point, 2 runs (44 atoms): 5 s (30 k-points) and 10 s (108 k-points) on 16 vCPUs (AMD EPYC).", "r²SCAN single point with band energies, 2 runs (44 atoms, 30 k-points): 8 s (bands at 10 k-points) and 10 s (bands at 70 k-points) on 16 vCPUs (AMD EPYC).", "r²SCAN+SOC single point with band energies (44 atoms, 30 k-points, with a search for the band edges over many further k-points): 16 s on 16 vCPUs (AMD EPYC).", "Together these used 19 vCPU-minutes.", "Of these, the runs added for a study of the band edges with spin–orbit coupling (methods run: r²SCAN, r²SCAN+SOC) used 13 vCPU-minutes.", "A calculation may also rest on runs that weren't added for it."]}}